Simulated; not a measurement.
{"formula": "TaCoRhPd", "space_group": "Pmmm", "property": "altermagnetism and spin splitting", "method": {"name": "r²SCAN", "program": "dft", "known_error": "Its classing of a given order agreed with a second analysis for all 137 antiferromagnets in our tests, so it is as sure as the calculated order and structure."}, "notes": ["The values leave out spin–orbit coupling.", "The remaining notes are on the crystal's structure and ground state.", "r²SCAN puts the magnetic metals Cr, Fe and Co too low in energy beside many of their compounds, so one that has been made can seem unstable, most of all where that element is among its competing phases.", "r²SCAN can give a metal moments that are too large, or that the real one lacks, and can choose the wrong order."], "values": {"is_altermagnet": false, "largest_spin_moment_within_a_sphere_μB": 1.53}, "structure": {"cell": {"a": 3.743, "b": 3.822, "c": 3.918}, "sites": [["Ta", "1a", 0, 0, 0], ["Co", "1d", 0.5, 0, 0.5], ["Rh", "1f", 0.5, 0.5, 0], ["Pd", "1g", 0, 0.5, 0.5]], "relaxed_in": "r²SCAN", "starting_structure": "a calculated one from the Alexandria database"}, "ground_state": {"method": "r²SCAN", "program": "dft", "energy_above_hull_meV_per_atom": 50, "magnetic_order": "antiferromagnetic"}, "notes_on_the_results": {"notes": ["In the calculated order, spins are parallel out to 3.74 Å, and opposed in all of the Co–Co pairs at 3.82 Å and in none at 3.92 Å. The real crystal's pattern can be another.", "It isn't an altermagnet, since a translation takes one spin's atoms to the other's, which makes the two spins' bands the same at every k-point. None of the orders that were searched is one."]}}